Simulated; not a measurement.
{"formula": "Mg3Al14O24", "space_group": "Cm", "property": "point defect", "of": {"defect": "Sc on Mg's site", "site": ["Mg", "2a", 0.1724, 0, 0.4174]}, "method": {"name": "HSE06 supercell at one k-point, with the atoms held where r²SCAN left them after a search in PBEsol, and corrected for its size", "program": "VASP 6.6.1, with our DFT code for the band gap and the permittivities, and pydefect 0.10.1 for the correction", "known_error": "Twenty donors' levels were 0.13 eV from measured ones on average, but the eight deeper than 0.1 eV were 0.3 off and the worst 1.2."}, "notes": ["Where Sc has a partly filled d or f shell, its levels are less sure, since its structures and spins come from semilocal functionals, and a hybrid too can misplace such a shell.", "Only the nearest neighbours are listed, so longer bonds may be left out.", "The remaining notes are on the crystal's structure and ground state.", "The gap in r²SCAN is typically 20 to 30% too narrow, by our tests."], "caution": "Some of these results are doubtful; see the notes after them.", "structure": {"cell": {"a": 18.573, "b": 5.679, "c": 8.019, "beta": 114.62}, "sites": [["Mg", "2a", 0, 0, 0], ["Mg", "2a", 0.1724, 0, 0.4174], ["Mg", "2a", 0.5067, 0, 0.755], ["Al", "2a", 0.0913, 0, 0.7106], ["Al", "2a", 0.3333, 0, 0.3383], ["Al", "2a", 0.4166, 0, 0.0467], ["Al", "2a", 0.588, 0, 0.2076], ["Al", "2a", 0.668, 0, 0.672], ["Al", "2a", 0.752, 0, 0.3736], ["Al", "2a", 0.8396, 0, 0.0851], ["Al", "2a", 0.9195, 0, 0.5448], ["Al", "4b", 0.004, 0.2481, 0.3804], ["Al", "4b", 0.1732, 0.2453, 0.0374], ["Al", "4b", 0.3337, 0.242, 0.7231], ["O", "2a", 0.0773, 0, 0.462], ["O", "2a", 0.0963, 0, 0.953], ["O", "2a", 0.2467, 0, 0.1356], ["O", "2a", 0.2669, 0, 0.6333], ["O", "2a", 0.4134, 0, 0.8079], ["O", "2a", 0.4235, 0, 0.2989], ["O", "2a", 0.5816, 0, 0.4526], ["O", "2a", 0.5979, 0, 0.9872], ["O", "2a", 0.7517, 0, 0.1263], ["O", "2a", 0.7557, 0, 0.6238], ["O", "2a", 0.9064, 0, 0.7604], ["O", "2a", 0.9242, 0, 0.3048], ["O", "4b", 0.0005, 0.2216, 0.608], ["O", "4b", 0.0052, 0.2798, 0.151], ["O", "4b", 0.1614, 0.2519, 0.7937], ["O", "4b", 0.1711, 0.2807, 0.279], ["O", "4b", 0.3358, 0.2706, 0.4615], ["O", "4b", 0.3471, 0.2528, 0.9654]], "relaxed_in": "r²SCAN", "starting_structure": "a calculated one from the Materials Project"}, "values": {"host_band_gap_eV": 6.43, "stable_charges": [1, 0], "further_charges_may_be_stable": true, "transition_levels": [{"charges": "+1/0", "above_valence_band_eV": null, "below_conduction_band_eV": null}]}, "ground_state": {"method": "r²SCAN", "program": "our DFT code", "energy_above_hull_meV_per_atom": 21, "magnetic_order": "none"}, "notes_on_the_results": {"notes": ["Charges from +1 to −1 were calculated, in a supercell of 82 atoms whose images lie 9.7 Å apart. There, at one mean-value k-point, away from Γ, VASP relaxed 15 defect structures with PBEsol, and then, with r²SCAN, the best at each charge that the defect held. A relaxation stops, often at its first step in the second functional, once it is predicted to gain under 4 meV more in the first or 8 meV in the second, and that gain is counted. One that runs out of steps may have up to 50 meV left. The size correction (after Kumagai and Oba) uses a static permittivity of 8.1 to 8.6 by axis. Of three sites it is on the one that is lowest at a charge of +1, by 0.14 and 0.18 eV in PBEsol. Its other charges were started only there, and on another site its levels may differ.", "VASP then ran HSE06 on two of the defect's structures and on the perfect cell, with the atoms held. Those are the states that were stable in r²SCAN or might become so, with any other spin that lay lowest in PBEsol but that neither of the two could hold, and the hybrid hasn't tested any other charge. The valence-band top is the perfect cell's highest level, moved by r²SCAN's step from its k-point to the true top, and the gap of 6.4 eV is HSE06's by our DFT code.", "As the Fermi level rises through the gap, the defect's charge goes from +1 to 0. (+1/0) isn't settled: at a charge of 0, the study in r²SCAN, with self-interaction taken out, traps its electron, and the hybrid binds it less than that study does, and by under 0.6 eV if at all, on a structure from that study. It isn't known whether the defect can turn negative.", "Counting from the valence-band top, the study from r²SCAN's energies, in the same gap, has (+1/0) at 4.84 eV. That study's energy at a charge of 0 isn't plain r²SCAN's, whose self-interaction tends to spread a carrier. The trapped electron's energy is taken from its orbital, as calculated in the same structure without that carrier. Not all of that study's levels are settled.", "At a charge of +1, it has 4 O at 1.90 to 1.98 Å, where Mg had 4 O at 1.88 to 1.94 Å.", "With self-interaction taken out, the study in r²SCAN traps an electron 1.59 eV from the conduction-band bottom, at a charge of 0. Methods can differ by half an eV or more on such a carrier, even on one structure.", "These further numbers aren't settled. A state at a charge of 0 isn't counted, since a carrier is bound less than in r²SCAN with its self-interaction taken out. If it is counted, then by HSE06's own states, at +1 and 0, (+1/0) lies 0.16 eV below the conduction-band bottom.", "No starting structure put a second electron into the first one's distortion, so a state with two may lie lower than any here, which would deepen its level or add one.", "HSE06 often makes so wide a gap too narrow, by a few tenths of an eV or, in the widest, by over 2 eV, so levels may lie further from one edge or both than is given, and one just inside the true gap may be missed."]}, "run_times": {"this_property": ["Our DFT code, r²SCAN single point (41 atoms, 24 k-points): 41 s on 4 vCPUs (Intel Xeon).", "Our DFT code, HSE06 single point (41 atoms, 16 k-points): 83 s on 16 vCPUs (AMD EPYC).", "Our DFT code, r²SCAN single point with band energies (41 atoms, 48 k-points, bands at 4 k-points): 14 s on 16 vCPUs (AMD EPYC).", "Our DFT code, r²SCAN DFPT Γ-point phonons, permittivity and Born charges with their ground state (41 atoms, 24 k-points, further k-points of its own for the field's response): 1.9 min on 16 vCPUs (AMD EPYC).", "pydefect, finite-size charge corrections, 22 runs: 1 to 3 s each on 4 vCPUs (AMD EPYC), summing to 47 s.", "Its runs, timed or not, include those on the perfect crystal, and the semilocal search for the defect's structures."]}}